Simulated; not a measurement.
{"formula": "Ba2HfTiO6", "space_group": "P4mm", "property": "Seebeck coefficient against doping and temperature", "of": {"carriers": "holes"}, "method": {"name": "Boltzmann equation at a constant relaxation time, on r²SCAN's bands with spin–orbit coupling", "program": "The DFT code and BoltzTraP2 26.3.1", "known_error": "In our only tests with gaps over 1 eV in r²SCAN, on three oxides and TiCoSb, whose gaps reach 2.2 eV, it fell short of all 14 measured coefficients, typically by a third."}, "notes": ["BoltzTraP2 interpolated the bands from 125 k-points that symmetry leaves distinct, and misses further points near the edges by about 1 meV.", "Each mass is that of one parabolic band with as many holes and the same conductivity or Seebeck coefficient.", "While one sign of carrier conducts, the coefficient depends on how the relaxation time changes with energy, and not on its length. The second set of values has scattering in proportion to the density of states, which in doped crystals missed measurements by more, nearly always falling short, and sometimes had the wrong sign.", "Doping only moves the Fermi level in the static crystal's bands, which is crude at 10²¹ per cm³. Phonon drag and polarons are left out, and whether the crystal can be so doped or so heated isn't calculated.", "The remaining notes are on the crystal's structure and ground state.", "The gap in r²SCAN is typically 20 to 30% too narrow, by our tests."], "caution": "Some of these results are doubtful; see the notes after them.", "structure": {"cell": {"a": 5.75, "c": 4.173}, "sites": [["Ba", "2c", 0.5, 0, 0], ["Hf", "1a", 0, 0, 0.4912], ["Ti", "1b", 0.5, 0.5, 0.529], ["O", "1a", 0, 0, 0.9874], ["O", "1b", 0.5, 0.5, 0.9613], ["O", "4d", 0.257, 0.257, 0.4826]], "relaxed_in": "r²SCAN", "starting_structure": "a calculated one, made by putting other elements into a structure from the Materials Project or the Crystallography Open Database and relaxing it with the learned potential PET-OMat"}, "values": {"net_doping_per_cm3": [1e+18, 1e+19, 1e+20, 1e+21], "seebeck_coefficient_microvolt_per_K": {"300 K": [646, 448, 254, 79], "600 K": [724, 526, 329, 144], "900 K": [779, 581, 384, 197]}, "seebeck_coefficient_with_scattering_by_density_of_states_microvolt_per_K": {"300 K": [598, 402, 217, 70], "600 K": [689, 491, 295, 107], "900 K": [729, 531, 333, 138]}, "seebeck_coefficient_by_axis_microvolt_per_K": {"a": {"300 K": [646, 448, 254, 79], "600 K": [721, 523, 325, 137], "900 K": [769, 570, 373, 183]}, "c": {"300 K": [559, 363, 170, 295], "600 K": [1008, 813, 624, 437], "900 K": [1018, 820, 620, 398]}}, "conductivity_over_relaxation_time_1e18_per_ohm_m_s": {"300 K": [0.017, 0.17, 1.7, 15], "600 K": [0.016, 0.15, 1.5, 15], "900 K": [0.014, 0.14, 1.4, 14]}, "conductivity_over_relaxation_time_by_axis_1e18_per_ohm_m_s": {"a": {"300 K": [0.025, 0.25, 2.5, 23], "600 K": [0.023, 0.23, 2.3, 21], "900 K": [0.021, 0.21, 2.0, 19]}, "c": {"300 K": [0.0003, 0.0029, 0.024, 0.088], "600 K": [0.00053, 0.0054, 0.056, 0.99], "900 K": [0.0018, 0.018, 0.19, 2.6]}}, "fermi_level_below_the_valence_band_top_eV": {"300 K": [-0.13, -0.07, 0.0, 0.1], "600 K": [-0.31, -0.19, -0.07, 0.09], "900 K": [-0.52, -0.34, -0.16, 0.05]}, "conductivity_mass_in_electron_masses": {"300 K": [1.7, 1.7, 1.7, 1.8], "600 K": [1.8, 1.8, 1.8, 1.9], "900 K": [2.0, 2.0, 2.0, 2.1]}, "seebeck_mass_in_electron_masses": {"300 K": [3.3, 3.3, 3.3, 2.8], "600 K": [3.0, 3.0, 3.0, 2.9], "900 K": [3.0, 3.1, 3.1, 3.1]}, "highest_power_factor_over_relaxation_time_1e10_W_per_m_K2_s": {"300 K": 13, "600 K": 30, "900 K": 53}, "doping_at_that_power_factor_per_cm3": {"300 K": 3e+20, "600 K": 1e+21, "900 K": 1e+21}, "seebeck_coefficient_at_that_power_factor_microvolt_per_K": {"300 K": 159, "600 K": 146, "900 K": 197}, "gap_of_these_bands_eV": 2.94}, "ground_state": {"method": "r²SCAN", "program": "dft", "energy_above_hull_meV_per_atom": 2, "magnetic_order": "none"}, "notes_on_the_results": {"notes": ["The bands have a gap of 2.94 eV, against a gap of 2.94 eV without spin–orbit coupling.", "Within 0.3 eV of their top, the valence bands have maxima at Z (one valley), at Z (one valley, shared by 2 bands, 0.24 eV lower) and at A (one valley, 0.27 eV lower). Valleys with a barrier of under 15 meV between them count as one.", "The values without an axis are for grains of all orientations side by side. It can conduct under 5% as well along c as it does at best, so the coefficient there is of little use.", "The highest power factor is sought among the dopings of 10¹⁷ to 10²¹ per cm³ that give the coefficient the carriers' own sign, and leave the Fermi level within 0.5 eV of the gap. At 900 K it is still rising at one of those limits."]}, "run_times": {"this_property": ["r²SCAN+SOC single point with band energies, 3 runs (10 atoms, 72 k-points): from 12 s (bands at 34 k-points) to 15 s (bands at 42 k-points) on 16 vCPUs (AMD EPYC), summing to 41 s.", "BoltzTraP2, band interpolation and Boltzmann transport (10 atoms, 20 bands, 125 irreducible k-points): 8 s on 4 vCPUs (AMD EPYC).", "BoltzTraP2, band interpolation and search for valleys (10 atoms, 20 bands, 125 irreducible k-points): 4 s on 4 vCPUs (AMD EPYC).", "Together these used 12 vCPU-minutes."]}}